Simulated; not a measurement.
{"formula": "C15H7NO3S", "space_group": "P-1", "property": "Bader charges", "method": {"name": "r²SCAN+rVV10, with Bader's analysis of an all-electron density by linearised augmented plane waves (LAPW), on the structure that was relaxed by PAW", "program": "dft", "known_error": "We give no figure for the error by LAPW, which is used since the crystal has a C–C bond under 1.3 Å. How the electrons of a short C–C bond, triple or double, are divided between its two carbons is sensitive to the method and the basis, so those carbons' own charges are less sure than an element's mean."}, "notes": ["Sites are numbered by element in the order of the structure's list, and are given only where an element's atoms differ by 0.05 e or more.", "A Bader charge is not an oxidation state: in a salt it's usually smaller, and in an alloy it also counts how the atoms share the space.", "Our own script averages the atoms' charges, and gives any maximum of the density on a bond between two like atoms of a non-metal or metalloid to those atoms."], "caution": "The crystal's structure or ground state is in some doubt; see the notes after the results.", "values": {"mean_charges_e": {"C": 0.05, "H": 0.11, "O": -0.74, "N": 0.36, "S": 0.31}, "charges_of_unlike_sites_e": {"C1": 0.01, "C2": 0.04, "C3": -0.35, "C4": 0.04, "C5": -0.19, "C6": 0.01, "C7": 0.08, "C8": 0.01, "C9": 0.27, "C10": 1.01, "C11": -0.19, "C12": -0.01, "C13": 0.0, "C14": 0.0, "C15": 0.04, "H1": 0.1, "H2": 0.09, "H3": 0.2, "H4": 0.11, "H5": 0.06, "H6": 0.12, "H7": 0.09, "O1": -1.19, "O2": -0.52, "O3": -0.5}, "mean_basin_volumes_Å3": {"C": 10.6, "H": 6.0, "O": 17.2, "N": 7.5, "S": 22.0}}, "structure": {"cell": {"a": 7.102, "b": 7.003, "c": 12.661, "alpha": 75.43, "beta": 77.74, "gamma": 71.31}, "sites": [["C", "2i", -0.0026, 0.0444, 0.3396], ["C", "2i", 0.1102, 0.5741, 0.2649], ["C", "2i", 0.1323, 0.079, 0.2687], ["C", "2i", 0.1639, 0.4653, 0.3655], ["C", "2i", 0.256, 0.6297, 0.1788], ["C", "2i", 0.2641, 0.2283, 0.0822], ["C", "2i", 0.2951, 0.1171, 0.1879], ["C", "2i", 0.3491, 0.9156, 0.862], ["C", "2i", 0.3645, 0.4145, 0.3811], ["C", "2i", 0.3774, 0.3814, 0.8921], ["C", "2i", 0.3808, 0.8056, 0.9689], ["C", "2i", 0.4243, 0.2663, 0.0023], ["C", "2i", 0.4584, 0.5748, 0.1947], ["C", "2i", 0.4921, 0.0442, 0.2148], ["C", "2i", 0.4897, 0.533, 0.7019], ["H", "2i", 0.0436, 0.3874, 0.7499], ["H", "2i", 0.054, 0.4168, 0.4311], ["H", "2i", 0.1214, 0.9872, 0.5978], ["H", "2i", 0.1139, 0.2911, 0.0602], ["H", "2i", 0.1993, 0.9669, 0.8394], ["H", "2i", 0.3342, 0.5767, 0.6894], ["H", "2i", 0.482, 0.0431, 0.7032], ["O", "2i", 0.2034, 0.4419, 0.8722], ["O", "2i", 0.2887, 0.2553, 0.5608], ["O", "2i", 0.4022, 0.7438, 0.4988], ["N", "2i", 0.4213, 0.3013, 0.4877], ["S", "2i", 0.1685, 0.7645, 0.0567]], "relaxed_in": "r²SCAN+rVV10", "starting_structure": "a measured one from the Crystallography Open Database"}, "ground_state": {"method": "r²SCAN+rVV10", "program": "dft", "energy_above_hull_meV_per_atom": 426, "magnetic_order": "none"}, "notes_on_the_results": {"notes": ["The remaining notes are on the crystal's structure and ground state.", "Its volume ends 6% smaller than in the measured structure from which it began. The calculation leaves out thermal and zero-point expansion.", "In our tests on crystals of molecules, so narrow a gap in r²SCAN+rVV10 was typically 25 to 40% narrower than HSE06's, which may itself be too narrow."]}, "run_times": {"this_property": ["r²SCAN+rVV10 all-electron LAPW single point with Bader charges (54 atoms, 80 k-points): 5.3 min on 16 vCPUs (Intel Xeon)."]}}